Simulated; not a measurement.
{"formula": "KSm2Sb3Se8", "space_group": "Pnma", "property": "electric field gradients and quadrupole couplings", "method": {"name": "r²SCAN+rVV10", "program": "our DFT code", "known_error": "In our tests on 74 crystals, 83 quadrupole couplings of various elements lay typically 10% from the measured ones, and within 25% four times in five, though small ones can be far off."}, "notes": ["The gradients are for atoms at rest. Vzz is the tensor's principal value of largest size. A coupling is the size of eQVzz/h, for the isotope's tabulated quadrupole moment Q (Stone, IAEA, INDC(NDS)-0833, 2021). A site's number counts its element's sites in the structure's order.", "Spin–orbit coupling is left out, which can move the gradients at and beside Sb. In our tests it moved some heavy elements' by next to nothing, and Bi's in Bi₂Se₃ by over half.", "Any hyperfine field from the 4f moments of Sm is left out.", "The remaining notes are on the crystal's structure and ground state.", "Sm is calculated as trivalent, with its 4f electrons held in the core, so their moment and levels are left out. Its PAW file is pslibrary's, regenerated with an added f projector that was set by agreement with VASP.", "Sm's empty 4f level may really lie below the conduction band, and narrow the gap.", "Without spin–orbit coupling, a narrow gap in r²SCAN+rVV10 of a compound of Sb, Te, Hg or Tl can be too wide as well as too narrow.", "The ground state's values with spin–orbit coupling are our DFT code's without it, plus the changes that VASP finds in r²SCAN, since our DFT code can't add it with our PAW files that hold 4f electrons in the core."], "caution": "Some of these results are doubtful; see the notes after them.", "structure": {"cell": {"a": 16.854, "b": 4.092, "c": 22.022}, "sites": [["K", "4c", 0.2016, 0.25, 0.2424], ["Sm", "4c", 0.0376, 0.25, 0.4095], ["Sm", "4c", 0.2917, 0.25, 0.0445], ["Sb", "4c", 0.0369, 0.25, 0.7428], ["Sb", "4c", 0.3544, 0.25, 0.3982], ["Sb", "4c", 0.4255, 0.25, 0.5849], ["Se", "4c", 0.0284, 0.25, 0.1701], ["Se", "4c", 0.0734, 0.25, 0.5427], ["Se", "4c", 0.1175, 0.25, 0.0005], ["Se", "4c", 0.1831, 0.25, 0.8219], ["Se", "4c", 0.211, 0.25, 0.446], ["Se", "4c", 0.2801, 0.25, 0.625], ["Se", "4c", 0.3949, 0.25, 0.1768], ["Se", "4c", 0.4061, 0.25, 0.8286]], "relaxed_in": "r²SCAN+rVV10", "starting_structure": "a calculated one from the Materials Project"}, "values": {"sites": {"K": {"Vzz_1e21_V_per_m2": -0.49, "asymmetry": 0.96, "isotope": "39K", "quadrupole_coupling_size_MHz": 0.715, "highest_NQR_line_MHz": 0.408}, "Sm1": {"Vzz_1e21_V_per_m2": null}, "Sm2": {"Vzz_1e21_V_per_m2": null}, "Sb1": {"Vzz_1e21_V_per_m2": -5.14, "asymmetry": 0.61, "Vzz_axis": "at 26° to its shortest bond (to Se)", "isotope": "121Sb", "quadrupole_coupling_size_MHz": 67.5, "highest_NQR_line_MHz": 19.0}, "Sb2": {"Vzz_1e21_V_per_m2": -14.4, "asymmetry": 0.11, "Vzz_axis": "at 31° to its shortest bond (to Se)", "isotope": "121Sb", "quadrupole_coupling_size_MHz": 189, "highest_NQR_line_MHz": 56.5}, "Sb3": {"Vzz_1e21_V_per_m2": -11.3, "asymmetry": 0.04, "Vzz_axis": "towards a neighbouring Se", "isotope": "121Sb", "quadrupole_coupling_size_MHz": 148, "highest_NQR_line_MHz": 44.4}, "Se1": {"Vzz_1e21_V_per_m2": -23.0, "asymmetry": 0.16}, "Se2": {"Vzz_1e21_V_per_m2": -4.14, "asymmetry": 0.53}, "Se3": {"Vzz_1e21_V_per_m2": -19.6, "asymmetry": 0.14}, "Se4": {"Vzz_1e21_V_per_m2": -22.3, "asymmetry": 0.58}, "Se5": {"Vzz_1e21_V_per_m2": 22.7, "asymmetry": 0.06}, "Se6": {"Vzz_1e21_V_per_m2": 29.1, "asymmetry": 0.04}, "Se7": {"Vzz_1e21_V_per_m2": -24.3, "asymmetry": 0.33}, "Se8": {"Vzz_1e21_V_per_m2": 19.1, "asymmetry": 0.14}}}, "ground_state": {"method": "r²SCAN+rVV10", "program": "our DFT code", "energy_above_hull_meV_per_atom": 0, "magnetic_order_without_4f_moments": "none"}, "notes_on_the_results": {"notes": ["In 10²¹ V/m², Vzz comes out as −5.64 (asymmetry 0.40) at Sm1 and −6.49 (asymmetry 0.88) at Sm2. That isn't given as a value, since the 4f electrons are frozen as a round shell, which leaves out their own gradient.", "By Löwdin's projections, Sb1's p orbital along the axis of Vzz holds 0.84 electrons, and the two across it 0.80 each on average; Sb2's p orbital along the axis of Vzz holds 0.91 electrons, and the two across it 0.78 each on average; Sb3's p orbital along the axis of Vzz holds 0.86 electrons, and the two across it 0.81 each on average. These counts move charge from anions to cations, so they compare only between sites with like neighbours, and to about 0.03 electron. In our tests an imbalance of under 0.2 electron followed the gradient poorly.", "Where the asymmetry is near 1, Vzz's sign and axis say little."]}, "run_times": {"this_property": ["Our DFT code, r²SCAN+rVV10 single point with electric field gradients (56 atoms, 28 k-points): 2.0 min on 16 vCPUs (Intel Xeon).", "Our DFT code, r²SCAN+rVV10 single point (56 atoms, 28 k-points): 3.9 min on 16 vCPUs (Intel Xeon).", "Together these used 94 vCPU-minutes."]}}